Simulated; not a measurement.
{"formula": "RbF", "space_group": "Fm-3m", "property": "the electronic and static permittivities, Born charges and optical vibrations at Γ", "method": {"name": "the dielectric response, starting from the crystal as relaxed in revPBE+D3", "program": "our DFT code", "run_in": "revPBE+D3", "as_run": ["Our DFT code calculated the response to a field and the vibrations at Γ by perturbation theory in revPBE+D3, for the relaxed crystal."], "by_quantity": ["birefringence: revPBE+D3, of the electrons alone, at long wavelengths; in size", "refractive index: revPBE+D3, of the electrons alone, at long wavelengths"], "in_general": "Perturbation theory gives the electronic permittivity and, except in most magnets, the Born charges. Where it can't take the ground state's functional, another stands in. Harmonic vibrations give the ions' part. Against measurements, r²SCAN's electronic permittivity was typically 5% off (HSE06's 2%), at worst 31% high or 66% low, and the top frequency 3%. Across 120 crystals, r²SCAN's static permittivity was typically 4% off below 20, and 21% above. Our DFT code gives the electrons' response and force constants. A repeat uses VASP. Our own scripts take slopes where runs give only forces or Berry phases, impose symmetry and sum rules, find the modes, and apply Gonze and Lee's formulas."}, "notes": ["Our DFT code calculated the response to a field and the vibrations at Γ by perturbation theory in revPBE+D3, for the relaxed crystal."], "values": {"electronic_permittivity": 2.03, "static_permittivity": 7.2, "refractive_index": 1.426, "birefringence": 0, "lowest_optical_vibration_at_Γ_in_cm⁻¹": 136, "highest_vibration_at_Γ_without_the_longitudinal_shift_in_cm⁻¹": 136, "highest_vibration_at_Γ_with_the_longitudinal_shift_in_cm⁻¹": 255}, "structure": {"cell": {"a": 5.751}, "sites": [["Rb", "4a", 0, 0, 0], ["F", "4b", 0.5, 0.5, 0.5]], "relaxed_in": "revPBE+D3", "starting_structure": "a measured one from the Crystallography Open Database"}, "notes_on_the_results": {"notes": ["Electronic permittivity ε∞, with the ions held: 2.03. Well below the gap and above the vibrations, the mean gives a refractive index of 1.426.", "Born charges in e, as means over directions: Rb +1.20, F −1.20.", "Static permittivity, with the ions free and the cell held: 7.18. The ions' part comes from the vibration at 136 cm⁻¹, whose kinetic energy is 82% F and 18% Rb.", "Optical vibrations at Γ, without the longitudinal shift, in cm⁻¹: 136* (×3). Those marked * are infrared-active. With the field that a long polar wave brings, the highest frequency in any direction is 255 cm⁻¹."]}, "run_times": {"this_calculation": ["Our DFT code, revPBE+D3 DFPT Γ-point phonons, permittivity and Born charges with their ground state (2 atoms, 6×6×6 k-mesh): 2 s on 4 vCPUs (Intel Xeon)."]}}